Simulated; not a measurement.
{"material": "amorphous SiO₂/largely crystalline HfO₂ with an oxide layer of Lu", "family": "dipole layers between amorphous silica and largely crystalline hafnia", "design": {"dopant": "Lu", "codopant": null, "share": 50}, "added_cations_1e14_per_cm2": {"Lu": 7.26}, "method": "Learned potentials made this structure. NEP89 quenched the two films, and PET-MAD relaxed them, and then, with every mass set to 25 u, melted the middle of the stack at 5000 K, held it at 3200 K for 4.5 ps, cooled it to 1400 K in 9 ps and then to 100 K, and relaxed it. r²SCAN at 500 eV (PAW, Γ point, dipole correction) then relaxed it for up to 12 steps, towards 0.12 eV/Å. Atoms tagged 0 stayed where the potentials put them, and those tagged 2 moved as one body. The undoped stacks' and crystalline oxides' values were calculated beforehand in the DFT code, with the same PAW files. A threshold shift is the vacuum step of a blank, which is the same stack with a layer of HfO₂, less this stack's.", "check_against_measurements": "This method missed its check: for six elements, differences between mean shifts were 0.32 V off, where 0.25 was allowed and predicting no change gives 0.44. That supports a large change's direction, and not its size. The other quantities are unchecked. No measured shift was compared for Lu.", "limits": "There is no silicon channel, gate metal or fixed charge, and the layer was put at the interface by hand. The potentials have no explicit long-range electrostatics. PET-MAD's energies favour large dipoles more than r²SCAN's do, so it probably exaggerates differences between layers. The slab's free faces can set its gap. The melt's height is fixed by an assumed volume for each oxide, which the added thickness mostly repeats.", "note": "This is one small glass. Its step scatters from glass to glass by 0.6 to 1.2 V, depending on the layer, so only the mean of many is a prediction. A state's shares are as the DFT code divides it among the atoms, and another division would give other shares.", "zero_of_the_shifts": "The blank only adds HfO₂ to HfO₂, which should shift nothing, yet its vacuum step lies 0.26 ± 0.05 V from that of the stack with no layer, for an unknown cause. So the zero of these shifts is unsure by about that much, and those from the blank were mostly more negative than the measured ones. This layer's mean shift is negative from the blank and positive from the stack with no layer, so the calculation doesn't show which way it moves a threshold.", "threshold_shift_of_all_cells_V": {"mean": -0.252, "standard_error": 0.076, "cells": 128, "mean_from_the_stack_with_no_layer": 0.013}, "r2SCAN": {"vacuum_step_hafnia_less_silica_eV": -1.478, "slab_gap_eV": 3.402, "highest_filled_state_shares": {"O": 0.84, "Si": 0.01, "Hf": 0.0, "Lu": 0.16}, "lowest_empty_state_shares": {"O": 0.43, "Si": 0.0, "Hf": 0.57, "Lu": 0.0}, "threshold_shift_V": -0.167, "largest_force_left_eV_per_angstrom": 0.058, "dopants": {"Lu": {"effective_coordination_number": 4.6, "oxygen_bond_angstrom": 2.17, "share_of_its_oxygens_on_Si": 0.38, "share_of_its_oxygens_on_Hf": 0.54}}, "Si_O_Si_bridges": 44, "oxygens_on_one_Si": 8, "O_O_bonds": 0}, "structure_from_the_learned_potentials": {"cell_angstrom": [10.5, 10.5, 29.0], "elements": "O O O O O O Si Si Si O O O Si O Si Si Si Si O O O O O Si O O O Si O O Si O O O Si O O O Si O O Si O O O O O Si Si O Si O O O O O Si O O Si O Si O Si Si Si O O Si O O O O Hf Hf O Hf Hf O O Hf O O O Hf O O O O O O O Hf O Hf O O O O O Hf Hf O O O Hf Hf Hf O Hf O Hf O O O Hf O Hf O O O O O Hf O O O O O Hf O O Hf O Hf O O O Hf O O Hf Hf O Lu O O O Lu Lu Lu O Lu O O Lu O Lu Lu O O O O O", "tags": "11001100000011010001100001110101101101101100000100001011100001010101011112222112122221212122212121222122211211112112121221211112221211111111221211111111111111111111", "positions_angstrom": [[10.27, 5.873, 12.441], [3.537, 5.682, 10.838], [2.245, 6.961, 5.918], [9.739, 0.756, 5.131], [0.655, 1.139, 10.943], [7.512, 10.218, 9.823], [4.377, 3.445, 6.699], [8.325, 4.834, 6.48], [2.793, 5.748, 6.846], [3.972, 4.904, 6.067], [1.731, 2.239, 8.77], [9.006, 8.667, 5.459], [4.116, 9.299, 11.169], [8.069, 8.909, 13.024], [6.05, 4.673, 8.708], [5.409, 1.858, 13.464], [5.438, 9.182, 6.536], [8.047, 7.608, 6.256], [8.058, 1.578, 6.902], [0.147, 3.751, 10.563], [5.097, 10.425, 10.536], [2.16, 9.079, 7.669], [0.265, 2.458, 6.708], [9.608, 6.411, 8.491], [4.755, 3.789, 8.26], [6.769, 3.824, 9.88], [4.17, 6.393, 13.454], [1.069, 10.083, 11.183], [3.973, 8.956, 5.86], [8.354, 4.242, 11.838], [6.451, 1.424, 6.78], [5.886, 10.459, 16.617], [8.848, 1.347, 12.781], [10.213, 9.863, 7.338], [9.719, 4.941, 11.25], [1.373, 2.461, 13.594], [1.187, 9.284, 5.261], [5.615, 6.115, 9.303], [2.694, 2.688, 12.74], [9.506, 5.06, 7.592], [9.367, 5.984, 10.022], [4.206, 5.295, 12.25], [5.422, 9.258, 8.179], [1.712, 4.614, 7.318], [3.032, 2.526, 6.586], [6.487, 8.022, 6.129], [5.645, 2.652, 6.068], [4.091, 6.604, 9.578], [9.346, 2.083, 6.042], [3.34, 6.514, 8.159], [2.411, 8.58, 6.133], [6.914, 4.845, 7.326], [3.94, 8.09, 10.125], [8.411, 7.38, 7.865], [0.591, 9.322, 9.848], [0.373, 9.54, 12.547], [1.204, 2.532, 10.306], [0.404, 7.352, 8.262], [8.251, 6.157, 5.543], [1.647, 2.975, 7.34], [6.047, 0.08, 5.976], [4.782, 7.863, 13.891], [5.942, 1.275, 8.313], [6.84, 3.847, 11.497], [10.173, 9.781, 5.717], [6.074, 10.39, 9.185], [8.738, 3.546, 5.558], [4.385, 2.813, 18.225], [0.667, 8.96, 8.282], [6.31, 2.459, 12.184], [2.666, 9.934, 11.415], [2.539, 2.876, 11.145], [1.68, 9.83, 20.221], [2.103, 4.454, 22.336], [9.1, 4.447, 22.342], [0.351, 0.312, 22.045], [0.356, 7.037, 23.438], [5.671, 4.352, 18.337], [9.351, 7.293, 15.332], [7.354, 5.563, 22.058], [2.612, 8.198, 16.467], [7.354, 0.314, 22.052], [5.605, 5.893, 23.869], [0.335, 3.034, 21.854], [3.852, 1.784, 23.437], [2.62, 3.402, 16.252], [2.101, 0.644, 23.855], [9.076, 10.143, 15.5], [5.6, 3.082, 23.822], [5.652, 5.181, 20.219], [2.111, 8.337, 23.801], [3.87, 8.286, 21.849], [0.347, 1.785, 23.437], [3.038, 0.121, 16.743], [3.861, 7.039, 23.437], [0.526, 4.256, 17.855], [9.107, 8.334, 23.815], [6.3, 0.107, 19.473], [2.107, 5.897, 23.861], [2.094, 3.084, 23.804], [5.606, 9.699, 22.333], [0.337, 0.918, 19.943], [9.103, 0.639, 23.862], [3.856, 0.314, 22.043], [5.611, 8.335, 23.812], [9.727, 8.712, 16.733], [7.671, 6.566, 20.074], [5.606, 4.448, 22.345], [2.135, 4.226, 20.304], [5.93, 9.151, 18.13], [2.173, 6.983, 20.102], [0.696, 8.127, 19.658], [5.598, 0.639, 23.86], [9.219, 7.642, 19.569], [10.482, 10.203, 18.23], [7.35, 1.785, 23.444], [5.978, 7.689, 19.638], [9.102, 9.698, 22.335], [3.8, 8.603, 14.898], [9.109, 5.892, 23.866], [3.86, 3.035, 21.856], [9.038, 0.011, 20.361], [3.858, 5.561, 22.052], [2.419, 3.742, 18.515], [3.803, 5.376, 18.367], [8.915, 4.864, 20.235], [8.93, 4.496, 16.332], [9.094, 3.082, 23.82], [7.348, 3.032, 21.859], [2.104, 9.703, 22.329], [9.393, 2.227, 19.281], [0.352, 5.56, 22.052], [4.079, 6.744, 19.791], [0.116, 1.962, 15.865], [9.042, 4.056, 18.37], [2.47, 6.34, 15.817], [4.054, 8.191, 18.046], [5.705, 5.048, 16.424], [1.191, 0.712, 16.94], [7.131, 2.953, 18.687], [0.35, 8.284, 21.852], [7.358, 7.039, 23.444], [7.609, 1.475, 20.057], [7.36, 8.283, 21.854], [7.118, 9.555, 14.983], [6.129, 0.436, 13.68], [1.621, 1.8, 18.644], [0.879, 7.766, 17.684], [7.535, 6.186, 16.125], [3.875, 4.856, 15.356], [0.514, 3.991, 15.728], [7.518, 5.642, 18.252], [7.503, 0.124, 11.919], [3.875, 1.598, 12.961], [6.185, 7.563, 14.657], [10.327, 0.82, 13.94], [0.982, 9.424, 15.772], [9.773, 7.781, 13.273], [4.499, 1.568, 16.52], [4.856, 8.696, 12.486], [7.548, 8.339, 17.107], [3.386, 4.169, 13.134], [5.236, 2.719, 14.817], [5.764, 4.934, 12.069]]}, "structure_after_r2SCAN": {"cell_angstrom": [10.5, 10.5, 29.0], "elements": "O O O O O O Si Si Si O O O Si O Si Si Si Si O O O O O Si O O O Si O O Si O O O Si O O O Si O O Si O O O O O Si Si O Si O O O O O Si O O Si O Si O Si Si Si O O Si O O O O Hf Hf O Hf Hf O O Hf O O O Hf O O O O O O O Hf O Hf O O O O O Hf Hf O O O Hf Hf Hf O Hf O Hf O O O Hf O Hf O O O O O Hf O O O O O Hf O O Hf O Hf O O O Hf O O Hf Hf O Lu O O O Lu Lu Lu O Lu O O Lu O Lu Lu O O O O O", "tags": "11001100000011010001100001110101101101101100000100001011100001010101011112222112122221212122212121222122211211112112121221211112221211111111221211111111111111111111", "positions_angstrom": [[10.402, 5.873, 12.407], [3.594, 5.758, 10.841], [2.245, 6.961, 5.918], [9.739, 0.756, 5.131], [0.806, 1.193, 10.993], [7.591, 10.185, 9.704], [4.377, 3.445, 6.699], [8.325, 4.834, 6.48], [2.793, 5.748, 6.846], [3.972, 4.904, 6.067], [1.731, 2.239, 8.77], [9.006, 8.667, 5.459], [4.232, 9.322, 11.11], [8.206, 8.947, 12.904], [6.05, 4.673, 8.708], [5.52, 1.889, 13.358], [5.438, 9.182, 6.536], [8.047, 7.608, 6.256], [8.058, 1.578, 6.902], [0.207, 3.776, 10.534], [5.196, 10.472, 10.506], [2.16, 9.079, 7.669], [0.265, 2.458, 6.708], [9.608, 6.411, 8.491], [4.755, 3.789, 8.26], [6.858, 3.848, 9.828], [4.365, 6.462, 13.416], [1.206, 10.128, 11.153], [3.973, 8.956, 5.86], [8.427, 4.281, 11.829], [6.451, 1.424, 6.78], [6.157, 10.557, 16.514], [8.926, 1.359, 12.681], [10.213, 9.863, 7.338], [9.797, 4.961, 11.234], [1.447, 2.674, 13.502], [1.187, 9.284, 5.261], [5.638, 6.127, 9.278], [2.808, 2.817, 12.69], [9.506, 5.06, 7.592], [9.394, 6.008, 10.028], [4.334, 5.376, 12.213], [5.422, 9.258, 8.179], [1.712, 4.614, 7.318], [3.032, 2.526, 6.586], [6.487, 8.022, 6.129], [5.645, 2.652, 6.068], [4.126, 6.644, 9.55], [9.346, 2.083, 6.042], [3.34, 6.514, 8.159], [2.411, 8.58, 6.133], [6.914, 4.845, 7.326], [3.985, 8.142, 10.054], [8.411, 7.38, 7.865], [0.654, 9.374, 9.841], [0.522, 9.6, 12.519], [1.292, 2.585, 10.307], [0.404, 7.352, 8.262], [8.251, 6.157, 5.543], [1.647, 2.975, 7.34], [6.047, 0.08, 5.976], [4.995, 7.936, 13.791], [5.942, 1.275, 8.313], [6.929, 3.876, 11.44], [10.173, 9.781, 5.717], [6.127, 10.385, 9.141], [8.738, 3.546, 5.558], [4.703, 2.889, 18.069], [0.667, 8.96, 8.282], [6.38, 2.473, 12.057], [2.792, 9.966, 11.392], [2.647, 2.986, 11.088], [2.031, 9.942, 20.008], [2.478, 4.575, 22.128], [9.475, 4.569, 22.134], [0.726, 0.434, 21.836], [0.731, 7.158, 23.229], [6.019, 4.398, 18.151], [9.597, 7.424, 15.196], [7.729, 5.684, 21.849], [2.864, 8.324, 16.32], [7.729, 0.435, 21.843], [5.98, 6.015, 23.66], [0.71, 3.155, 21.645], [4.227, 1.906, 23.229], [2.899, 3.437, 16.084], [2.476, 0.766, 23.646], [9.273, 10.254, 15.362], [5.975, 3.203, 23.613], [5.989, 5.228, 20.018], [2.486, 8.458, 23.592], [4.245, 8.408, 21.64], [0.722, 1.907, 23.228], [3.316, 0.178, 16.604], [4.236, 7.161, 23.228], [0.849, 4.342, 17.673], [9.482, 8.456, 23.606], [6.614, 0.16, 19.376], [2.482, 6.019, 23.652], [2.47, 3.205, 23.595], [5.981, 9.82, 22.124], [0.686, 1.036, 19.753], [9.478, 0.76, 23.654], [4.231, 0.435, 21.834], [5.986, 8.457, 23.604], [9.978, 8.846, 16.591], [8.007, 6.668, 19.869], [5.981, 4.57, 22.136], [2.556, 4.4, 20.099], [6.198, 9.235, 18.005], [2.51, 7.11, 19.884], [1.027, 8.246, 19.476], [5.973, 0.76, 23.651], [9.541, 7.764, 19.378], [10.781, 10.341, 18.046], [7.725, 1.907, 23.236], [6.279, 7.746, 19.472], [9.477, 9.82, 22.126], [4.009, 8.742, 14.734], [9.484, 6.013, 23.658], [4.235, 3.156, 21.647], [9.398, 0.101, 20.167], [4.233, 5.682, 21.844], [2.737, 3.84, 18.316], [4.153, 5.453, 18.086], [9.285, 4.987, 20.029], [9.252, 4.615, 16.15], [9.469, 3.204, 23.611], [7.723, 3.153, 21.65], [2.479, 9.824, 22.12], [9.738, 2.34, 19.121], [0.728, 5.681, 21.843], [4.392, 6.779, 19.569], [0.318, 2.049, 15.742], [9.382, 4.147, 18.184], [2.741, 6.456, 15.701], [4.347, 8.264, 17.864], [6.063, 5.064, 16.237], [1.478, 0.826, 16.756], [7.476, 3.008, 18.492], [0.725, 8.406, 21.643], [7.734, 7.16, 23.235], [7.954, 1.553, 19.865], [7.735, 8.405, 21.645], [7.324, 9.638, 14.883], [6.207, 0.45, 13.568], [1.961, 1.907, 18.463], [1.147, 7.901, 17.505], [7.828, 6.268, 15.961], [4.159, 4.96, 15.305], [0.796, 4.058, 15.504], [7.842, 5.724, 18.068], [7.584, 0.13, 11.8], [3.944, 1.687, 12.942], [6.388, 7.642, 14.57], [10.453, 0.913, 13.828], [1.216, 9.561, 15.606], [9.92, 7.844, 13.145], [4.763, 1.639, 16.383], [5.063, 8.69, 12.348], [7.803, 8.437, 16.973], [3.523, 4.264, 13.104], [5.472, 2.794, 14.682], [5.876, 4.982, 12.0]]}, "run_times": ["melt and quench of 2 cells with the learned potential PET-MAD, 64 runs (164 atoms): 2,737 to 4,659 s each on 4 vCPUs (AMD EPYC, Intel Xeon).", "r²SCAN relaxation, 128 runs (164 atoms): 130 to 1,307 s each on 16 vCPUs (AMD EPYC, Intel Xeon).", "HSE06 single point, 4 runs (164 atoms): 473 to 563 s each on 16 vCPUs (AMD EPYC)."]}